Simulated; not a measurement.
{"series": "A free film of a compound in the phase rutile (P4₂/mnm) with (110) faces, 6 layers of cations thick, in a 2×1 cell, at its crystal's own lattice, bare, doped with 1 × (2 In for the host's cation and 1 O vacancy) in the cell", "what_changes": "the compound", "about": "These values are gathered from the members' own records, and the series may have further members that aren't given here. A pair of members is compared in the methods that have both. The methods disagree on it if two put it in opposite orders, each by more than any stated margin, and it's otherwise too close to tell if one is within that margin. Signs are counted likewise. A percentage is null where the mean size is within the margin. Agreement between methods doesn't show that they're right.", "quantities": [{"quantity": "the segregation energy from the middle to the top layer, in eV for each atom of the first-named dopant", "methods_and_checks": ["Single points, in VASP unless another code is named, on r²SCAN+rVV10 structures that the learned potential PET-MAD searched, at 0 K with static nuclei. One-shot HSE06 is HSE06's energy and levels on r²SCAN+rVV10's orbitals, without self-consistency. Each member is in the lowest form that was found to keep its phase and its dopants' depth, and their sites in those needn't be alike. r²SCAN+rVV10's segregation energies, against 4 estimated from annealed surfaces (Y in ZrO2 and Al2O3, Ca in MgO and Mg in Al2O3): 143% off on average (our mark is 50%), and 3 are too large in size; 4 of 4 have the right sign. This missed our marks. Their trends across dopants, and the solution energies, are unchecked. A search with twice the effort, from another seed, found a lower form, by over 0.05 eV a cell, in 3 of 35 of the dopants' depths that keep their phase. The largest gain was 1.05 eV a cell, or 70% of their mean solution energy."], "members": [{"member": "TiO2", "r²SCAN+rVV10": -0.515, "r²SCAN": -0.417, "PBEsol": -0.413, "LDA": -0.494, "one-shot HSE06": -0.346}, {"member": "SnO2", "r²SCAN+rVV10": -1.19, "r²SCAN": -1.153, "PBEsol": -1.038, "LDA": -1.072, "one-shot HSE06": -1.149}], "agreement": {"margin": 0.03, "all methods": {"on_each_member's_sign": {"agree": 2, "disagree": 0}, "on_each_pair's_order": {"agree": 1, "disagree": 0}}, "r²SCAN against r²SCAN+rVV10": {"on_each_member's_sign": {"agree": 2, "disagree": 0}, "on_each_pair's_order": {"agree": 1, "disagree": 0}, "mean_difference": 0.0675, "mean_absolute_difference_as_percent_of_the_mean_size": 7.9, "mean_absolute_difference_in_changes_between_members_as_percent_of_their_mean_size": 9.0}, "PBEsol against r²SCAN+rVV10": {"on_each_member's_sign": {"agree": 2, "disagree": 0}, "on_each_pair's_order": {"agree": 1, "disagree": 0}, "mean_difference": 0.127, "mean_absolute_difference_as_percent_of_the_mean_size": 14.9, "mean_absolute_difference_in_changes_between_members_as_percent_of_their_mean_size": 7.4}, "LDA against r²SCAN+rVV10": {"on_each_member's_sign": {"agree": 2, "disagree": 0}, "on_each_pair's_order": {"agree": 1, "disagree": 0}, "mean_difference": 0.0695, "mean_absolute_difference_as_percent_of_the_mean_size": 8.2, "mean_absolute_difference_in_changes_between_members_as_percent_of_their_mean_size": 14.4}, "one-shot HSE06 against r²SCAN+rVV10": {"on_each_member's_sign": {"agree": 2, "disagree": 0}, "on_each_pair's_order": {"agree": 1, "disagree": 0}, "mean_difference": 0.105, "mean_absolute_difference_as_percent_of_the_mean_size": 12.3, "mean_absolute_difference_in_changes_between_members_as_percent_of_their_mean_size": 19.0}}}, {"quantity": "the segregation energy from the middle to the second layer, in eV for each atom of the first-named dopant", "methods_and_checks": ["Single points, in VASP unless another code is named, on r²SCAN+rVV10 structures that the learned potential PET-MAD searched, at 0 K with static nuclei. One-shot HSE06 is HSE06's energy and levels on r²SCAN+rVV10's orbitals, without self-consistency. Each member is in the lowest form that was found to keep its phase and its dopants' depth, and their sites in those needn't be alike. r²SCAN+rVV10's segregation energies, against 4 estimated from annealed surfaces (Y in ZrO2 and Al2O3, Ca in MgO and Mg in Al2O3): 143% off on average (our mark is 50%), and 3 are too large in size; 4 of 4 have the right sign. This missed our marks. Their trends across dopants, and the solution energies, are unchecked. A search with twice the effort, from another seed, found a lower form, by over 0.05 eV a cell, in 3 of 35 of the dopants' depths that keep their phase. The largest gain was 1.05 eV a cell, or 70% of their mean solution energy."], "members": [{"member": "TiO2", "r²SCAN+rVV10": -0.161, "r²SCAN": -0.131, "PBEsol": -0.129, "LDA": -0.202, "one-shot HSE06": -0.162}, {"member": "SnO2", "r²SCAN+rVV10": -0.095, "r²SCAN": -0.094, "PBEsol": -0.093, "LDA": -0.078, "one-shot HSE06": -0.09}], "agreement": {"margin": 0.03, "all methods": {"on_each_member's_sign": {"agree": 2, "disagree": 0}, "on_each_pair's_order": {"agree": 1, "disagree": 0}}, "r²SCAN against r²SCAN+rVV10": {"on_each_member's_sign": {"agree": 2, "disagree": 0}, "on_each_pair's_order": {"agree": 1, "disagree": 0}, "mean_difference": 0.0155, "mean_absolute_difference_as_percent_of_the_mean_size": 12.1, "mean_absolute_difference_in_changes_between_members_as_percent_of_their_mean_size": 43.9}, "PBEsol against r²SCAN+rVV10": {"on_each_member's_sign": {"agree": 2, "disagree": 0}, "on_each_pair's_order": {"agree": 1, "disagree": 0}, "mean_difference": 0.017, "mean_absolute_difference_as_percent_of_the_mean_size": 13.3, "mean_absolute_difference_in_changes_between_members_as_percent_of_their_mean_size": 45.5}, "LDA against r²SCAN+rVV10": {"on_each_member's_sign": {"agree": 2, "disagree": 0}, "on_each_pair's_order": {"agree": 1, "disagree": 0}, "mean_difference": -0.012, "mean_absolute_difference_as_percent_of_the_mean_size": 22.7, "mean_absolute_difference_in_changes_between_members_as_percent_of_their_mean_size": 87.9}, "one-shot HSE06 against r²SCAN+rVV10": {"on_each_member's_sign": {"agree": 2, "disagree": 0}, "on_each_pair's_order": {"agree": 1, "disagree": 0}, "mean_difference": 0.002, "mean_absolute_difference_as_percent_of_the_mean_size": 2.3, "mean_absolute_difference_in_changes_between_members_as_percent_of_their_mean_size": 9.1}}}, {"quantity": "the segregation energy from the second to the top layer, in eV for each atom of the first-named dopant", "methods_and_checks": ["Single points, in VASP unless another code is named, on r²SCAN+rVV10 structures that the learned potential PET-MAD searched, at 0 K with static nuclei. One-shot HSE06 is HSE06's energy and levels on r²SCAN+rVV10's orbitals, without self-consistency. Each member is in the lowest form that was found to keep its phase and its dopants' depth, and their sites in those needn't be alike. r²SCAN+rVV10's segregation energies, against 4 estimated from annealed surfaces (Y in ZrO2 and Al2O3, Ca in MgO and Mg in Al2O3): 143% off on average (our mark is 50%), and 3 are too large in size; 4 of 4 have the right sign. This missed our marks. Their trends across dopants, and the solution energies, are unchecked. A search with twice the effort, from another seed, found a lower form, by over 0.05 eV a cell, in 3 of 35 of the dopants' depths that keep their phase. The largest gain was 1.05 eV a cell, or 70% of their mean solution energy."], "members": [{"member": "TiO2", "r²SCAN+rVV10": -0.354, "r²SCAN": -0.286, "PBEsol": -0.285, "LDA": -0.291, "one-shot HSE06": -0.184}, {"member": "SnO2", "r²SCAN+rVV10": -1.095, "r²SCAN": -1.059, "PBEsol": -0.945, "LDA": -0.994, "one-shot HSE06": -1.06}], "agreement": {"margin": 0.03, "all methods": {"on_each_member's_sign": {"agree": 2, "disagree": 0}, "on_each_pair's_order": {"agree": 1, "disagree": 0}}, "r²SCAN against r²SCAN+rVV10": {"on_each_member's_sign": {"agree": 2, "disagree": 0}, "on_each_pair's_order": {"agree": 1, "disagree": 0}, "mean_difference": 0.052, "mean_absolute_difference_as_percent_of_the_mean_size": 7.2, "mean_absolute_difference_in_changes_between_members_as_percent_of_their_mean_size": 4.3}, "PBEsol against r²SCAN+rVV10": {"on_each_member's_sign": {"agree": 2, "disagree": 0}, "on_each_pair's_order": {"agree": 1, "disagree": 0}, "mean_difference": 0.11, "mean_absolute_difference_as_percent_of_the_mean_size": 15.1, "mean_absolute_difference_in_changes_between_members_as_percent_of_their_mean_size": 10.9}, "LDA against r²SCAN+rVV10": {"on_each_member's_sign": {"agree": 2, "disagree": 0}, "on_each_pair's_order": {"agree": 1, "disagree": 0}, "mean_difference": 0.082, "mean_absolute_difference_as_percent_of_the_mean_size": 11.3, "mean_absolute_difference_in_changes_between_members_as_percent_of_their_mean_size": 5.1}, "one-shot HSE06 against r²SCAN+rVV10": {"on_each_member's_sign": {"agree": 2, "disagree": 0}, "on_each_pair's_order": {"agree": 1, "disagree": 0}, "mean_difference": 0.102, "mean_absolute_difference_as_percent_of_the_mean_size": 14.1, "mean_absolute_difference_in_changes_between_members_as_percent_of_their_mean_size": 18.2}}}, {"quantity": "the solution energy in the middle, against the dopants' and the host's own compounds, in eV for each atom of the first-named dopant", "methods_and_checks": ["Single points, in VASP unless another code is named, on r²SCAN+rVV10 structures that the learned potential PET-MAD searched, at 0 K with static nuclei. One-shot HSE06 is HSE06's energy and levels on r²SCAN+rVV10's orbitals, without self-consistency. Each member is in the lowest form that was found to keep its phase and its dopants' depth, and their sites in those needn't be alike. r²SCAN+rVV10's segregation energies, against 4 estimated from annealed surfaces (Y in ZrO2 and Al2O3, Ca in MgO and Mg in Al2O3): 143% off on average (our mark is 50%), and 3 are too large in size; 4 of 4 have the right sign. This missed our marks. Their trends across dopants, and the solution energies, are unchecked. A search with twice the effort, from another seed, found a lower form, by over 0.05 eV a cell, in 3 of 35 of the dopants' depths that keep their phase. The largest gain was 1.05 eV a cell, or 70% of their mean solution energy."], "members": [{"member": "TiO2", "r²SCAN+rVV10": 1.401, "r²SCAN": 1.31, "PBEsol": 1.259, "LDA": 1.328, "one-shot HSE06": 1.217}, {"member": "SnO2", "r²SCAN+rVV10": 1.217, "r²SCAN": 1.172, "PBEsol": 1.114, "LDA": 1.128, "one-shot HSE06": 1.11}], "agreement": {"margin": 0.03, "all methods": {"on_each_member's_sign": {"agree": 2, "disagree": 0}, "on_each_pair's_order": {"agree": 1, "disagree": 0}}, "r²SCAN against r²SCAN+rVV10": {"on_each_member's_sign": {"agree": 2, "disagree": 0}, "on_each_pair's_order": {"agree": 1, "disagree": 0}, "mean_difference": -0.068, "mean_absolute_difference_as_percent_of_the_mean_size": 5.2, "mean_absolute_difference_in_changes_between_members_as_percent_of_their_mean_size": 25.0}, "PBEsol against r²SCAN+rVV10": {"on_each_member's_sign": {"agree": 2, "disagree": 0}, "on_each_pair's_order": {"agree": 1, "disagree": 0}, "mean_difference": -0.123, "mean_absolute_difference_as_percent_of_the_mean_size": 9.4, "mean_absolute_difference_in_changes_between_members_as_percent_of_their_mean_size": 21.2}, "LDA against r²SCAN+rVV10": {"on_each_member's_sign": {"agree": 2, "disagree": 0}, "on_each_pair's_order": {"agree": 1, "disagree": 0}, "mean_difference": -0.081, "mean_absolute_difference_as_percent_of_the_mean_size": 6.2, "mean_absolute_difference_in_changes_between_members_as_percent_of_their_mean_size": 8.7}, "one-shot HSE06 against r²SCAN+rVV10": {"on_each_member's_sign": {"agree": 2, "disagree": 0}, "on_each_pair's_order": {"agree": 1, "disagree": 0}, "mean_difference": -0.145, "mean_absolute_difference_as_percent_of_the_mean_size": 11.1, "mean_absolute_difference_in_changes_between_members_as_percent_of_their_mean_size": 41.8}}}, {"quantity": "the solution energy in the top layer, against the dopants' and the host's own compounds, in eV for each atom of the first-named dopant", "methods_and_checks": ["Single points, in VASP unless another code is named, on r²SCAN+rVV10 structures that the learned potential PET-MAD searched, at 0 K with static nuclei. One-shot HSE06 is HSE06's energy and levels on r²SCAN+rVV10's orbitals, without self-consistency. Each member is in the lowest form that was found to keep its phase and its dopants' depth, and their sites in those needn't be alike. r²SCAN+rVV10's segregation energies, against 4 estimated from annealed surfaces (Y in ZrO2 and Al2O3, Ca in MgO and Mg in Al2O3): 143% off on average (our mark is 50%), and 3 are too large in size; 4 of 4 have the right sign. This missed our marks. Their trends across dopants, and the solution energies, are unchecked. A search with twice the effort, from another seed, found a lower form, by over 0.05 eV a cell, in 3 of 35 of the dopants' depths that keep their phase. The largest gain was 1.05 eV a cell, or 70% of their mean solution energy."], "members": [{"member": "TiO2", "r²SCAN+rVV10": 0.885, "r²SCAN": 0.892, "PBEsol": 0.845, "LDA": 0.834, "one-shot HSE06": 0.871}, {"member": "SnO2", "r²SCAN+rVV10": 0.027, "r²SCAN": 0.02, "PBEsol": 0.076, "LDA": 0.056, "one-shot HSE06": -0.039}], "agreement": {"margin": 0.03, "all methods": {"on_each_member's_sign": {"agree": 1, "disagree": 1}, "on_each_pair's_order": {"agree": 1, "disagree": 0}}, "r²SCAN against r²SCAN+rVV10": {"on_each_member's_sign": {"agree": 1, "disagree": 0, "too_close_to_tell": 1}, "on_each_pair's_order": {"agree": 1, "disagree": 0}, "mean_difference": 0.0, "mean_absolute_difference_as_percent_of_the_mean_size": 1.5, "mean_absolute_difference_in_changes_between_members_as_percent_of_their_mean_size": 1.6}, "PBEsol against r²SCAN+rVV10": {"on_each_member's_sign": {"agree": 1, "disagree": 0, "too_close_to_tell": 1}, "on_each_pair's_order": {"agree": 1, "disagree": 0}, "mean_difference": 0.0045, "mean_absolute_difference_as_percent_of_the_mean_size": 9.8, "mean_absolute_difference_in_changes_between_members_as_percent_of_their_mean_size": 10.4}, "LDA against r²SCAN+rVV10": {"on_each_member's_sign": {"agree": 1, "disagree": 0, "too_close_to_tell": 1}, "on_each_pair's_order": {"agree": 1, "disagree": 0}, "mean_difference": -0.011, "mean_absolute_difference_as_percent_of_the_mean_size": 8.8, "mean_absolute_difference_in_changes_between_members_as_percent_of_their_mean_size": 9.3}, "one-shot HSE06 against r²SCAN+rVV10": {"on_each_member's_sign": {"agree": 1, "disagree": 0, "too_close_to_tell": 1}, "on_each_pair's_order": {"agree": 1, "disagree": 0}, "mean_difference": -0.04, "mean_absolute_difference_as_percent_of_the_mean_size": 8.8, "mean_absolute_difference_in_changes_between_members_as_percent_of_their_mean_size": 6.1}}}, {"quantity": "the change in the top's vacuum level over the bottom's, with the dopants in the top layer, in eV", "methods_and_checks": ["Single points, in VASP unless another code is named, on r²SCAN+rVV10 structures that the learned potential PET-MAD searched, at 0 K with static nuclei. One-shot HSE06 is HSE06's energy and levels on r²SCAN+rVV10's orbitals, without self-consistency. Each member is in the lowest form that was found to keep its phase and its dopants' depth, and their sites in those needn't be alike. It hasn't been checked against measurements. A search with twice the effort, from another seed, found a lower form, by over 0.05 eV a cell, in 3 of 35 of the dopants' depths that keep their phase. The largest gain was 1.05 eV a cell, or 70% of their mean solution energy. A doped film often has several nearly tied forms, and which is lowest can change the vacuum's step by 1 eV, or as much as its whole size."], "members": [{"member": "TiO2", "r²SCAN+rVV10": -0.47, "r²SCAN": -0.47, "PBEsol": -0.43, "LDA": -0.42}, {"member": "SnO2", "r²SCAN+rVV10": -0.83, "r²SCAN": -0.84, "PBEsol": -0.73, "LDA": -0.73}], "agreement": {"margin": 0.05, "all methods": {"on_each_member's_sign": {"agree": 2, "disagree": 0}, "on_each_pair's_order": {"agree": 1, "disagree": 0}}, "r²SCAN against r²SCAN+rVV10": {"on_each_member's_sign": {"agree": 2, "disagree": 0}, "on_each_pair's_order": {"agree": 1, "disagree": 0}, "mean_difference": -0.005, "mean_absolute_difference_as_percent_of_the_mean_size": 0.8, "mean_absolute_difference_in_changes_between_members_as_percent_of_their_mean_size": 2.8}, "PBEsol against r²SCAN+rVV10": {"on_each_member's_sign": {"agree": 2, "disagree": 0}, "on_each_pair's_order": {"agree": 1, "disagree": 0}, "mean_difference": 0.07, "mean_absolute_difference_as_percent_of_the_mean_size": 10.8, "mean_absolute_difference_in_changes_between_members_as_percent_of_their_mean_size": 16.7}, "LDA against r²SCAN+rVV10": {"on_each_member's_sign": {"agree": 2, "disagree": 0}, "on_each_pair's_order": {"agree": 1, "disagree": 0}, "mean_difference": 0.075, "mean_absolute_difference_as_percent_of_the_mean_size": 11.5, "mean_absolute_difference_in_changes_between_members_as_percent_of_their_mean_size": 13.9}}}]}